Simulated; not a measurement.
{"formula": "MgNi2PdN", "space_group": "P4/mmm", "property": "optical response and colour of a metal", "method": {"name": "r²SCAN", "program": "dft", "known_error": "In our tests on 21 metals, its reflectance near 633 nm missed the measured one by 4 percentage points in the median, but by 19 to 28 in copper, TiN and AuAl₂, and in an earlier test by 38 in VN."}, "notes": ["The spectrum is that of independent particles, without local fields or spin–orbit coupling. The free electrons' damping isn't calculated, but taken as 0.1 eV. The transitions between bands are smeared by 0.1 eV, and their lifetimes, which would smooth peaks and dips, are left out.", "A reflectance is a flat surface's at normal incidence, and the colour is that of its mirror reflection in daylight. They and ε are means over polarisations. The film is free-standing and has that mean ε, and the sunlight is AM1.5G. The sphere is far smaller than the wavelength, and a value for a range is a mean over photon energy.", "The lowest plasmon is taken as the first energy at which ε₁ rises through zero with an ε₂ under 2, or under 5 if that zero is sharp. The strongest peak of energy loss can lie far higher. Over 8 eV ε₁ often grazes zero, so the plasmon can be many eV wide, and another zero could have counted. Its energy hasn't been tested against measurement."], "values": {"unscreened_plasma_energy_of_free_electrons_eV": 3.74, "least_unscreened_plasma_energy_over_polarisations_eV": 2.78, "polarisation_of_plasmon_and_onset": "across c", "lowest_plasmon_eV": 16.2, "interband_onset_eV": null, "reflectance_percent": {"450 nm": 44, "550 nm": 45, "633 nm": 51, "650 nm": 52}, "permittivity_at_633_nm": {"ε1": -1.5, "ε2": 15}, "interband_ε2": {"0.5 eV": 24, "0.75 eV": 23, "1 eV": 23, "1.25 eV": 19, "1.5 eV": 26, "2 eV": 14, "3 eV": 13, "5 eV": 6.3}, "plasmonic_quality_−ε1/ε2_at_633_nm": 0.1, "colour_CIELAB": {"L*": 73, "a*": 4, "b*": 2, "C*": 4}, "sunlight_absorbed_by_an_opaque_piece_percent": 48, "daylight_through_a_10_nm_film_percent": 33, "width_of_hyperbolic_range_eV": 0.0, "absorption_of_a_small_sphere_in_water_um2_per_um3": {"400 to 700 nm": 17, "700 to 1350 nm": 5.6}, "mean_interband_ε2_from_800_to_2500_nm": 23}, "structure": {"cell": {"a": 3.722, "c": 4.198}, "sites": [["Mg", "1a", 0, 0, 0], ["Ni", "2e", 0, 0.5, 0.5], ["Pd", "1c", 0.5, 0.5, 0], ["N", "1b", 0, 0, 0.5]], "relaxed_in": "r²SCAN", "starting_structure": "a calculated one from the Alexandria database"}, "ground_state": {"method": "r²SCAN", "program": "dft", "energy_above_hull_meV_per_atom": 66, "magnetic_order": "none"}, "notes_on_the_results": {"notes": ["The free electrons' plasma energy is 3.74 eV (4.1 across c and 2.8 along c). The plasmon is given for light polarised across c, where the crystal conducts best. That polarisation's ε₁ first rises through zero at 1.22 eV, but with an ε₂ of 18 that is too damped to count as a plasmon. The lowest zero that is sharp, or has little loss, is the plasmon at 16.20 eV.", "Up to 8 eV, the mean ε₂ of the transitions between bands has a local peak of 26 at 1.5 eV. For light polarised across c, the ε₂ of the transitions between bands is already over 1 at 0.3 eV, the lowest energy that is looked at, so no onset is given. A clear window, in which it stays under 1 just above the plasmon, is looked for only where the plasmon lies under 5 eV.", "At 633 nm, depending on the polarisation, it reflects 48% across c and 57% along c, a contrast of 9 points.", "The absorption of a small sphere of it in water has no strong, clear peak between 0.5 and 5 eV, but rises to 85 μm² per μm³ by 5 eV. The sphere's plasmon needs ε₁ near −3.5 and a small ε₂.", "From 6.94 eV to 7.79 eV, ε₁ is negative for one polarisation and positive for another, and that is the widest of several such stretches. But to count as hyperbolic it has to be larger in size than ε₂ in both, and no such range is 0.05 eV wide. Within that stretch it comes nearest at 7.20 eV, where ε is −0.63 + 2.9i across c and 0.38 + 2.7i along c."]}, "run_times": {"this_property": ["r²SCAN single point with independent-particle optics (5 atoms, 1,008 k-points, 252-point k-mesh for the optics, 71 bands, k·p interpolation between the k-points): 40 s on 4 vCPUs (AMD EPYC)."]}}